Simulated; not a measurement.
{"formula": "GaSb", "space_group": "R-3m", "property": "effective masses", "method": {"name": "r²SCAN+rVV10 without spin–orbit coupling or phonons, as the bare bands' conductivity masses, averaged over each edge's carriers at 300 K", "program": "The DFT code and BoltzTraP2 26.3.1", "known_error": "In our tests against HSE06 with spin–orbit coupling, r²SCAN's mean masses were 8% off for the electrons of 12 semiconductors and 13% off for the holes of nine, which were mostly too light."}, "notes": ["A carrier's mass is the harmonic mean over directions.", "The distance to the next band is the least at one k-point, among the states within 0.1 eV of the edge.", "Spin–orbit coupling on its heavy atoms can change the masses markedly.", "Coordinates of k are in the reciprocal axes of the conventional cell.", "The remaining notes are on the crystal's structure and ground state.", "With spin–orbit coupling a gap in r²SCAN+rVV10 is usually too narrow, so it needn't be nearer the real one than the gap without."], "caution": "The crystal's structure or ground state is in some doubt; see the notes after the results.", "structure": {"cell": {"a": 4.325, "c": 21.233}, "sites": [["Ga", "6c", 0, 0, 0.0577], ["Sb", "6c", 0, 0, 0.4335]], "relaxed_in": "r²SCAN+rVV10", "starting_structure": "a calculated one from the Alexandria database"}, "values": {"electron_mass_mₑ": 0.17, "electron_masses_by_direction_mₑ": {"in the ab plane": 0.21, "along c": 0.13}, "electron_density_of_states_mass_mₑ": 0.39, "effective_density_of_conduction_states_at_300_K_per_cm3": 6e+18, "conduction_bottom_at": "zone-boundary point k = (0, 0.5, 1)", "distance_to_the_next_conduction_band_eV": 0.99, "hole_mass_mₑ": 0.21, "hole_masses_by_direction_mₑ": {"in the ab plane": 0.29, "along c": 0.14}, "hole_density_of_states_mass_mₑ": 1.1, "effective_density_of_valence_states_at_300_K_per_cm3": 2.7e+19, "valence_top_at": "near k = (0.06, 0.06, 0)", "distance_to_the_next_valence_band_eV": 0.0}, "measured": ["Measured on GaSb (F-43m): electron mass 0.041 m_e (300 K).", "Measured on GaSb (F-43m): electron mass 0.04 m_e (298 K).", "Measured on GaSb (F-43m): electron mass 0.04 m_e (298 K, Γ valley).", "Measured on GaSb (F-43m): electron mass 0.042 m_e.", "Measured on GaSb (cubic, F-43m): electron mass 0.041 m_e.", "Measured on GaSb (phase not stated): electron mass 0.0412 m_e (4.2 K).", "Measured on GaSb (F-43m): electron mass 0.039 m_e.", "Measured on GaSb (F-43m): hole mass 0.06 m_e (smallest effective mass).", "Measured on GaSb (F-43m): hole mass 0.28 m_e.", "Measured on GaSb (sphalerite, F-43m): hole mass 0.39 m_e.", "Measured on GaSb (F-43m): hole mass 0.39 m_e (300 K).", "Measured on GaSb (F-43m): hole mass 0.28 mₑ (of the heavy holes)."], "ground_state": {"method": "r²SCAN+rVV10", "program": "dft", "energy_above_hull_meV_per_atom": 84, "magnetic_order": "none"}, "notes_on_the_results": {"notes": ["The remaining notes are on the crystal's structure and ground state.", "The crystal lies 84 meV per atom above another structure of this formula, one from the Materials Project in space group F-43m.", "In r²SCAN+rVV10, a gap as narrow as this crystal's is often half the real one, or less."]}, "run_times": {"this_property": ["r²SCAN+rVV10 single point with band energies, 7 runs (4 atoms, 196 k-points): from 6 s (bands at 1 k-point) to 13 s (bands at 320 k-points) on 4 vCPUs (AMD EPYC), summing to 74 s.", "BoltzTraP2, band interpolation and Boltzmann transport (4 atoms, 4 bands, 753 irreducible k-points): 53 s on 4 vCPUs (Intel Xeon).", "Together these used 8.5 vCPU-minutes."]}}